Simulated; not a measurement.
{"formula": "LaTh3N4", "space_group": "Cmmm", "property": "Bader charges", "method": {"name": "r²SCAN, with Bader's analysis of the density", "program": "our DFT code", "known_error": "In our tests on over 100 crystals, our DFT code's and VASP's mean charges of an element differed by 0.01 e in the median, and by about 0.3 e at most, in perchlorates, where our DFT code's match a calculation with all the electrons."}, "notes": ["Sites are numbered by element in the order of the structure's list, and are given only where an element's atoms differ by 0.05 e or more.", "A Bader charge is not an oxidation state: in a salt it's usually smaller, and in an alloy it also counts how the atoms share the space.", "Our own script averages the atoms' charges, and gives any maximum of the density on a bond between two like atoms of a non-metal or metalloid to those atoms.", "Electrons between the atoms, as in an electride, count as an atom's unless the density has a maximum there.", "The values leave out spin–orbit coupling."], "values": {"mean_charges_e": {"La": 1.51, "Th": 2.04, "N": -1.91}, "charges_of_unlike_sites_e": {"Th1": 2.14, "Th2": 1.99}, "mean_basin_volumes_Å3": {"La": 20.4, "Th": 20.3, "N": 14.8}}, "structure": {"cell": {"a": 7.351, "b": 10.4, "c": 3.676}, "sites": [["La", "2a", 0, 0, 0], ["Th", "2b", 0.5, 0, 0], ["Th", "4f", 0.25, 0.25, 0.5], ["N", "4h", 0.2665, 0, 0.5], ["N", "4i", 0, 0.2575, 0]], "relaxed_in": "r²SCAN", "starting_structure": "a calculated one from the Alexandria database"}, "ground_state": {"method": "r²SCAN", "program": "our DFT code", "energy_above_hull_meV_per_atom": 8, "magnetic_order": "none"}, "run_times": {"this_property": ["Our DFT code, r²SCAN single point with Bader charges (8 atoms, 600 k-points): 13 s on 4 vCPUs (AMD EPYC)."]}}